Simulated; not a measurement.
{"film": "amorphous InGaZnO₄ (cooled at 270 K/ps)", "defect": "one added H", "method": "Plane-wave PAW DFT in VASP 6.6.1, with the potentials In_d, Ga_d_GW, Zn, O and H, at 450 eV, in a periodic amorphous cell of about 72 metal atoms, made self-consistent at the one k-point (¼, ¼, ¼). Each run begins with a rough one in PBEsol, which in a charged cell gives a BRMIX warning, as it starts from neutral atoms. Every run is a single point at a structure that r²SCAN relaxed in our DFT code, in a cell that a learned potential had quenched. A defect's structure is a minimum from a search about one site. It needn't be the lowest there, nor its charge the stable one. The cell has one defect for about 100 O, and a uniform background cancels any charge. Its O are matched to the perfect film's by the least movement, which also names any vacant site, and a distance from the defect is from the nearest of that site and its H. The O K edge is the absorption of X-rays by one O's 1s electron, in the dipole approximation, as the mean of three polarisations. The cell is made self-consistent, without spin, with a whole 1s electron or half of one taken from that O and from the cell, in the meta-GGA r²SCAN or LAK. With that density held, the empty levels are found at four special k-points. A line's energy is its level, plus the cost in total energy of the whole hole in the same functional, plus one constant for each method, which puts crystalline ZnO's highest peak at 537.6 eV, the median of seven published spectra, which span 1.1 eV. Lines are Gaussians, 1 eV wide at half height, and there are no vibrations or excitations of a second electron. Everything is for 528 to 548 eV. The edge is where the cross-section first reaches 0.25 Mb, the mean energy is weighted by it, and a peak is a maximum that stands out by 3% of the highest. An initial-state shift is the depth of r²SCAN's 1s level with no hole, less the mean in the perfect cell. For that, the levels of the half of the atoms that lie furthest from the defect are aligned with the perfect cell's. The O is the hydroxyl's, or at a vacancy the one within 4 Å whose level the vacancy changes most, up or down. It's compared with the O at the same site of the perfect film. A film's spectrum would be the mean over all its O. The initial-state shifts aren't corrected for the charged defect's periodic images or background. In, Ga and Zn count as bonded to O within 2.65, 2.35 and 2.5 Å, and to H within 2.45, 2.2 and 2.25, and H to O within 1.3.", "film's_making": "The film is modelled by 8 cubic, periodic and stoichiometric cells of 168 atoms, with no surface and no hydrogen of their own. A learned potential cooled each from a melt, at 270 K/ps from 1,900 to 700 K, at no pressure. r²SCAN relaxed the cells to zero pressure, though a cube keeps a shear stress of about 1 GPa, and aged them: it put a vacancy (neutral, and +2) or a proton at each O, or a hydride beside each metal atom, relaxed, undid that and relaxed again, and kept any form that was over 0.04 eV lower with no O–O or metal–metal bond. A wider search can still find lower ones. A sputtered or ALD film isn't made so, and its structure may differ.", "known_errors": "At three sites in r²SCAN with a whole hole, a 3×3×3 mesh in place of the four k-points changed the cross-section by 1% on average, and moved the edge and peaks by at most 0.1 eV, though a faint peak can come or go. No larger cell was tried, and no second code has repeated a spectrum.", "lab_check": "Six measured peaks of crystalline β-Ga₂O₃, In₂O₃ and Mg(OH)₂ were compared with our nearest ones. On the scale that we had fixed beforehand, from the highest peaks of ZnO and MgO, r²SCAN's with a whole hole were 1.0 eV off on average, or 30% of the peaks' spacing, which misses our bar of 15%. That matched different peaks of MgO, so after seeing the spectra we set the scale here on ZnO alone. On it the miss is 0.5 eV (15%) with a whole hole in either functional, which is no fresh test. Half a hole does as well on the oxides, but gives no separate first peak in the hydroxide. The heights weren't checked, and we found no measured spectrum of a film like these or of a defect.", "series": "O K edges: added H atoms in amorphous InGaZnO₄ (cooled at 270 K/ps)", "cell": {"name": "cell 7, site 145", "atoms_with_no_defect": "In24 Ga24 Zn24 O96", "side_Å": 12.9, "film's_density_g/cm³": 5.75}, "charge": "+1", "hydrogen_is": "a hydroxyl", "atoms_within_4_Å_of_the_defect_or_described_below,_by_their_numbers_in_this_cell,_xyz_in_Å": "H 168: 0.00 0.00 0.00; O 145: 0.23 0.93 0.16; O 89: -1.01 -1.64 -1.06; O 158: 0.79 -0.09 -2.28; O 120: 1.73 -1.94 0.05; Ga 26: 0.91 -1.89 -1.59; Zn 63: 1.24 1.72 -1.60; In 6: 1.35 1.29 1.93; In 9: -1.51 2.54 0.27; O 109: -2.80 1.03 -0.42; In 10: -2.29 -0.27 -1.98; O 95: -0.71 -1.52 2.82; Ga 31: 3.27 -1.05 0.43; O 138: 2.85 -0.20 2.03; O 98: 0.30 3.15 1.56; O 166: 0.00 3.39 -1.08; O 124: -0.04 1.17 3.43; O 74: 3.57 0.15 -0.91; In 12: -1.46 -3.47 -0.13; Zn 56: -2.60 -1.60 2.44", "about_this_form": ["The film doesn't go back once this defect is undone, so its changes include a lasting rearrangement."], "O": "atom 145", "is": "a hydroxyl's O", "neighbours_(and_how_many_O_each_metal_has)": "In at 2.12 Å (5 O), Zn at 2.17 Å (5 O), In at 2.37 Å (6 O); H at 0.973 Å", "from_the_defect_Å": 0.97, "in_the_perfect_film": "Ga at 1.88 Å (4 O), In at 2.08 Å (5 O), Zn at 2.28 Å (5 O), In at 2.36 Å (6 O)", "moved_from_there_Å": 0.13, "initial-state_shift_in_r²SCAN_eV": 1.04, "of_which_the_change_from_the_perfect_film_eV": 0.67, "absorption_in_the_perfect_film": {"cross-section_in_Mb_at_every_0.5_eV_from_528_eV": {"r²SCAN, whole hole": "0.00 0.00 0.00 0.00 0.00 0.01 0.06 0.17 0.41 0.69 0.79 0.93 1.05 0.88 0.68 0.66 0.70 0.71 0.77 0.73 0.63 0.56 0.53 0.53 0.57 0.55 0.52 0.50 0.47 0.45 0.45 0.43 0.38 0.36 0.35 0.32 0.29 0.29 0.31 0.33 0.37", "r²SCAN, half a hole": "0.00 0.00 0.00 0.00 0.00 0.02 0.08 0.23 0.47 0.66 0.80 0.97 0.99 0.86 0.82 0.84 0.81 0.84 0.87 0.84 0.80 0.75 0.70 0.70 0.68 0.65 0.64 0.64 0.60 0.58 0.55 0.49 0.47 0.45 0.41 0.36 0.35 0.35 0.35 0.39 0.43", "LAK, whole hole": "0.00 0.00 0.00 0.00 0.00 0.02 0.07 0.20 0.46 0.70 0.80 0.96 1.04 0.82 0.64 0.65 0.67 0.68 0.71 0.67 0.59 0.53 0.50 0.50 0.54 0.52 0.50 0.48 0.45 0.45 0.45 0.44 0.38 0.35 0.34 0.31 0.29 0.30 0.32 0.34 0.38"}, "peaks_in_eV_(and_Mb)": {"r²SCAN, whole hole": "533.9 (1.05), 537.1 (0.77), 540.1 (0.57)", "r²SCAN, half a hole": "533.8 (1.01), 536.9 (0.87)", "LAK, whole hole": "533.9 (1.05), 537.0 (0.71), 540.0 (0.54)"}, "edge_eV": {"r²SCAN, whole hole": 531.69, "r²SCAN, half a hole": 531.55, "LAK, whole hole": 531.61}, "mean_energy_eV": {"r²SCAN, whole hole": 538.41, "r²SCAN, half a hole": 538.62, "LAK, whole hole": 538.39}}, "absorption_with_the_defect": {"cross-section_in_Mb_at_every_0.5_eV_from_528_eV": {"r²SCAN, whole hole": "0.00 0.00 0.00 0.00 0.00 0.00 0.00 0.00 0.02 0.08 0.21 0.43 0.60 0.65 0.78 1.02 1.26 1.36 1.25 0.99 0.89 0.78 0.60 0.52 0.48 0.48 0.52 0.52 0.48 0.44 0.42 0.44 0.46 0.51 0.53 0.50 0.49 0.49 0.43 0.38 0.38", "r²SCAN, half a hole": "0.00 0.00 0.00 0.00 0.00 0.00 0.00 0.01 0.03 0.10 0.26 0.46 0.57 0.65 0.71 0.67 0.61 0.74 0.96 1.10 1.22 1.22 1.05 0.89 0.75 0.71 0.69 0.62 0.54 0.52 0.53 0.54 0.57 0.60 0.60 0.62 0.63 0.56 0.48 0.46 0.44", "LAK, whole hole": "0.00 0.00 0.00 0.00 0.00 0.00 0.00 0.00 0.02 0.08 0.20 0.41 0.60 0.69 0.89 1.22 1.37 1.27 1.10 0.93 0.83 0.70 0.55 0.48 0.46 0.45 0.49 0.50 0.47 0.42 0.41 0.42 0.46 0.50 0.54 0.51 0.49 0.49 0.43 0.38 0.38"}, "peaks_in_eV_(and_Mb)": {"r²SCAN, whole hole": "536.5 (1.36), 541.3 (0.53), 544.9 (0.54)", "r²SCAN, half a hole": "535.1 (0.71), 538.2 (1.25), 545.8 (0.64)", "LAK, whole hole": "535.9 (1.37), 541.3 (0.51), 545.0 (0.54)"}, "edge_eV": {"r²SCAN, whole hole": 533.1, "r²SCAN, half a hole": 532.97, "LAK, whole hole": 533.13}, "mean_energy_eV": {"r²SCAN, whole hole": 539.43, "r²SCAN, half a hole": 539.97, "LAK, whole hole": 539.37}}, "change_from_the_perfect_film_eV": {"edge": {"r²SCAN, whole hole": 1.41, "r²SCAN, half a hole": 1.42, "LAK, whole hole": 1.53}, "mean energy": {"r²SCAN, whole hole": 1.01, "r²SCAN, half a hole": 1.35, "LAK, whole hole": 0.99}}, "run_times": ["r²SCAN ground state, with core levels and field gradients, in VASP, 2 runs (168 to 169 atoms): 645 to 680 s each on 16 vCPUs (AMD EPYC).", "r²SCAN single point with a core hole, and its absorption at that density, in VASP, 2 runs (168 to 169 atoms): 2,154 to 2,220 s each on 16 vCPUs (Intel Xeon).", "r²SCAN single point with half a core hole, and its absorption at that density, in VASP, 2 runs (168 to 169 atoms): 1,479 to 2,203 s each on 16 vCPUs (AMD EPYC, Intel Xeon).", "LAK single point with a core hole, and its absorption at that density, in VASP, 2 runs (168 to 169 atoms): 2,401 to 2,580 s each on 16 vCPUs (AMD EPYC).", "LAK ground state, with core levels and field gradients, in VASP, 2 runs (168 to 169 atoms): 651 to 944 s each on 16 vCPUs (AMD EPYC, Intel Xeon)."]}